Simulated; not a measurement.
{"formula": "SrCu4Ag", "space_group": "F-43m", "property": "relaxed structure and formation energy", "method": {"name": "r²SCAN", "program": "dft", "known_error": "On alloys and other crystals with few anions or none in our tests, it missed measured formation enthalpies by 0.05 eV per atom and volumes by 1.5% on average. Its competing phases and elements may have used any of our builds. Put on one zero, their energies agreed within 0.13 meV per atom in nine of ten, but about one magnetic run in fifty ended in another state."}, "notes": ["A learned potential took the relaxation's first steps, and DFT finished it. No distortion of lower symmetry was looked for, except any that an order of spins or orbitals brings, so the crystal may be unstable against one.", "The hull is built from a list of measured and predicted phases of these elements, in the same method. Most of those were relaxed by a learned potential and then loosely by DFT, which in a few left the potential's cell as it was.", "In our tests the cohesive energies of 22 transition metals missed by 0.4 eV per atom on average, and a compound carries its elements' errors in proportion.", "The states at the Fermi level are averaged over about 0.1 eV.", "The formation energy is relative to fcc Sr (ferromagnetic in r²SCAN, unlike the real metal; the moments lower that metal by about 8 meV per Sr atom), fcc Cu and fcc Ag."], "structure": {"cell": {"a": 7.268}, "sites": [["Sr", "4a", 0, 0, 0], ["Cu", "16e", 0.6232, 0.6232, 0.6232], ["Ag", "4c", 0.25, 0.25, 0.25]], "relaxed_in": "r²SCAN", "before_relaxation": {"source": "a calculated one from the Alexandria database", "space_group": "F-43m", "cell": {"a": 7.365}, "sites": [["Sr", "4a", 0, 0, 0], ["Cu", "16e", 0.6236, 0.6236, 0.6236], ["Ag", "4c", 0.25, 0.25, 0.25]]}}, "values": {"formation_energy_eV_per_atom": 0.003, "energy_above_hull_meV_per_atom": 107, "cohesive_energy_eV_per_atom": 3.37, "band_gap_eV": 0.0, "states_at_fermi_level_per_eV_per_atom": 0.53, "unenhanced_sommerfeld_coefficient_mJ_per_K2_per_mol_of_atoms": 1.25, "density_g_per_cm3": 7.78, "volume_Å3_per_atom": 16.0, "magnetic_order": "none", "dimensions_of_bonding": 3, "is_polar": false, "nearest_neighbours_Å": {"Cu–Cu": 2.53, "Cu–Ag": 3.01, "Sr–Cu": 3.02}, "neighbours": {"Sr": "12 Cu at 3.02 Å and 4 Ag at 3.15 Å", "Cu": "6 Cu (3 at 2.53 and 3 at 2.61 Å), 3 Ag at 3.01 Å and 3 Sr at 3.02 Å [icosahedron]", "Ag": "12 Cu at 3.01 Å and 4 Sr at 3.15 Å"}, "lowest_mixture_of_other_formulas": [{"formula": "SrCu13", "space_group": "Fm-3c", "share_of_atoms": 0.718, "formation_energy_eV_per_atom": -0.031, "structure_is_by_analogy": true}, {"formula": "SrAg2", "space_group": "Imma", "share_of_atoms": 0.154, "formation_energy_eV_per_atom": -0.287, "structure_is_from": "the Materials Project"}, {"formula": "SrAg", "space_group": "Pnma", "share_of_atoms": 0.128, "formation_energy_eV_per_atom": -0.289, "structure_is_from": "the Materials Project"}], "energy_above_that_mixture_meV_per_atom": 107}, "notes_on_the_results": {"notes": ["Another structure of this formula, one from the Materials Project in space group Cmmm, lies 73 meV per atom below the crystal. That structure has a formation energy of −0.070 eV per atom and 16.8 Å³ per atom, and is listed with 6 atoms in its primitive cell. On its own mesh of k-points, that structure's gap is zero in r²SCAN.", "No lower state came from starting with parallel spins."]}, "run_times": {"relaxation_and_ground_state": ["The learned potential PET-MAD, first guess at the structure, which DFT may not use (6 atoms): 11 s on 4 vCPUs (AMD EPYC).", "r²SCAN single point, 5 runs (6 atoms): from 10 s (7×7×7 k-mesh, spin-polarised, light settings) to 21 s (1,024 k-points) on 4 vCPUs (Intel Xeon), summing to 69 s.", "r²SCAN relaxation (6 atoms, 432 k-points, 4 steps): 16 s on 4 vCPUs (Intel Xeon).", "r²SCAN single point with band energies (6 atoms, 8×8×8 k-mesh, bands at 96 k-points): 22 s on 4 vCPUs (Intel Xeon).", "Together these used 7.9 vCPU-minutes."]}}